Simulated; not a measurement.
{"formula": "Ba2MgFe2B2P4O18", "space_group": "P1", "property": "magnetic ground state among collinear orders", "method": {"name": "r²SCAN+U (U = 2.5 eV on Fe)", "program": "dft", "known_error": "On oxides and halides with a U in our tests, it told rightly whether a magnet has a net moment or is an antiferromagnet in 158 of 184, missed measured ordered moments by 0.3 μB on average, and gave an order to 10 of 11 that really have none. Its competing phases and elements may have used any of our builds. Put on one zero, their energies agreed within 0.13 meV per atom in nine of ten, but about one magnetic run in fifty ended in another state."}, "notes": ["The moments are spins alone, and a site's is that within a sphere whose radius is about 0.4 of its atom's shortest bond.", "A label such as Fe1 counts that element's sites, in the structure's order.", "In our tests on oxides, the gap in r²SCAN with a U missed measured ones by 0.5 eV on average, and was about as often too wide as too narrow."], "caution": "Some of these results are doubtful; see the notes after them.", "values": {"magnetic_order": "ferrimagnetic", "kind_of_order_is_decided_in_this_method": true, "net_moment_μB_per_formula_unit": 0.0, "site_moments_μB": {"Fe1": 3.44, "Fe2": -3.33, "O8": -0.03}, "list_of_orders": [{"order": "spins opposed in all of the Fe1–Fe2 pairs at 5.18 Å, all at 5.29 Å, none at 5.58 Å and none at 7.24 Å", "energy_meV_per_magnetic_atom": -1.1}, {"order": "spins opposed in all of the Fe1–Fe2 pairs at 5.18 Å, all at 5.29 Å, none at 5.58 Å and all at 7.24 Å", "energy_meV_per_magnetic_atom": -1.1}, {"order": "the ground state's order (spins opposed in all of the Fe1–Fe2 pairs at 5.18 Å, all at 5.29 Å, all at 5.58 Å and all at 7.24 Å)", "energy_meV_per_magnetic_atom": -1.1}, {"order": "spins opposed in all of the Fe1–Fe2 pairs at 5.18 Å, all at 5.29 Å, all at 5.58 Å and none at 7.24 Å", "energy_meV_per_magnetic_atom": -1.1}, {"order": "parallel spins", "energy_meV_per_magnetic_atom": 0}]}, "structure": {"cell": {"a": 5.333, "b": 8.173, "c": 9.071, "alpha": 85.84, "beta": 89.51, "gamma": 79.43}, "sites": [["Ba", "1a", 0, 0, 0], ["Ba", "1a", 0.4953, 0.2312, 0.4247], ["Mg", "1a", 0.0244, 0.6669, 0.2605], ["Fe", "1a", 0.0508, 0.9041, 0.5643], ["Fe", "1a", 0.4537, 0.3061, 0.885], ["B", "1a", 0.678, 0.607, 0.9504], ["B", "1a", 0.8013, 0.5993, 0.4994], ["P", "1a", 0.4903, 0.8086, 0.3026], ["P", "1a", 0.5293, 0.91, 0.7872], ["P", "1a", 0.9716, 0.3701, 0.1419], ["P", "1a", 0.9843, 0.2947, 0.6583], ["O", "1a", 0.077, 0.4231, 0.2851], ["O", "1a", 0.1828, 0.2753, 0.0523], ["O", "1a", 0.248, 0.3341, 0.6802], ["O", "1a", 0.2708, 0.867, 0.7546], ["O", "1a", 0.3143, 0.7595, 0.1884], ["O", "1a", 0.344, 0.9386, 0.3971], ["O", "1a", 0.4923, 0.0474, 0.8972], ["O", "1a", 0.5007, 0.5266, 0.919], ["O", "1a", 0.5835, 0.6393, 0.4057], ["O", "1a", 0.6788, 0.9507, 0.6515], ["O", "1a", 0.7113, 0.7613, 0.881], ["O", "1a", 0.7296, 0.858, 0.2326], ["O", "1a", 0.7573, 0.2733, 0.167], ["O", "1a", 0.7932, 0.4555, 0.5865], ["O", "1a", 0.8497, 0.2458, 0.7966], ["O", "1a", 0.8724, 0.5549, 0.0618], ["O", "1a", 0.9901, 0.6866, 0.4847], ["O", "1a", 0.9978, 0.1664, 0.5401]], "relaxed_in": "r²SCAN+U (U = 2.5 eV on Fe)", "starting_structure": "a calculated one from the Materials Project"}, "ground_state": {"method": "r²SCAN+U", "program": "dft", "energy_above_hull_meV_per_atom": 85}, "notes_on_the_results": {"notes": ["By their coarse meshes of k-points, the list's energies can be several meV off.", "Another structure of this formula, one from the Materials Project in space group P1 too but with its atoms arranged differently, lies 75 meV per atom below the crystal.", "Spins are opposed in all of the Fe1–Fe2 pairs at 5.18 Å and in all at 5.29 Å.", "This is the lowest state found from 17 collinear starts. The list's distances and energies, per Fe, are from rougher runs with fewer k-points, on the structure relaxed from parallel spins. With the full k-points, and relaxed only where that promised a gain, this state lies 1.1 meV per Fe below parallel spins. Relaxing this order promised next to no gain, so its structure is the one to which the parallel start relaxed. The list leaves out further states, from −1.0 up.", "The electrons with a U may settle in several states, and this is the lowest that a search found in this cell."]}}